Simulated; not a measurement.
{"step": "CH3C(CH2)(CH3)N* → CH3C(CH2)CH3* + N*", "face": "tetragonal MoSi₂(112)", "about": "Part of a network of reactions for the thermal atomic layer deposition of MoSi2 on itself. The slab was cut from the crystal at rev-vdW-DF2's lattice (a = 3.215, c = 7.867 Å), and is 8.3 Å thick, with its lowest 57% of atoms held and Si outermost. In rev-vdW-DF2 it had the lowest surface energy of 19 endings of 9 low-index faces that aren't polar, each in its smallest cell, at chemical potentials midway between those of the film's equilibria with its two neighbouring solids. In rev-vdW-DF2's tests of this slab with Cl, CO and an adatom, a finer k-mesh than the energies' moved an energy of adsorption by up to 0.02 eV (1.8%), a wider cell (where the site was the same) by 0.03 eV (2.3%), and more held layers by 0.09 eV (7.4%), where the percentages are of those energies' mean size. Its outer atoms shift off their symmetric places, in patterns that lie within 0.02 eV a cell of one another. The film is taken to be this form of the crystal, though it may grow in another, or be amorphous.", "method": "Plane-wave PAW DFT in our DFT code. rev-vdW-DF2 made the structures and vibrations, from starts that learned potentials proposed, and r²SCAN+rVV10, optB88-vdW and RPBE are single points on those structures. optB88-vdW is close kin to rev-vdW-DF2, so their agreement shows little, and RPBE has no dispersion, so it binds large fragments too weakly. A star marks what is adsorbed. Each fragment is alone in its cell on a clean face, where a film that grows is crowded and rough. Energies are electronic, with no zero-point energy unless they say so. The slab is Mo24Si60, with its lowest 48 atoms held, in a cell of 1.24 nm² by 25 Å, with a dipole correction. Its k-mesh is 2×2 shifted for structures and 3×3 for energies, which are extrapolated from a Gaussian smearing of 0.2 eV. Each energy had a search for lower electronic states. rev-vdW-DF2's also tested for a magnet, and the other methods have spin only where it found one. Wavenumbers are with the slab held still, so by the reduced mass the stretch of a bond to one of its atoms is too low, by up to about half where that atom is much the lighter. Reactants and products are each at their lowest found, and apart, from runs that aren't among those timed here. Atoms count as bonded within 1.22 times the sum of their covalent radii plus 0.1 Å, and hollows of different stacking aren't told apart.", "search": "The learned potential PET-MAD began 18 scans and 40 guesses with the bonds half made, and refined the lowest, which it also tried at 24 other places. Another learned potential climbed from 32 copies of the lowest tops. DFT tried 3 of the lowest paths, and a lower one may exist. Moves between sites and conformers are taken to be faster than the step. One calculator jumped between all these structures, which is the likely cause of any warning on its trajectory's energy.", "known_errors": ["Against 15 barriers of small molecules on Ru, Rh, Ir and NiAl, derived from measurements (three are those of functionals that match molecular beams, one of them RPBE), the mean absolute error was 0.41 eV (46% of the mean size) in rev-vdW-DF2, 0.50 (55%) in r²SCAN+rVV10, 0.35 (39%) in optB88-vdW and 0.16 (18%) in RPBE. On average rev-vdW-DF2 put the 7 from the gas 0.56 eV (77%) too low, the 5 splittings on the surface 0.29 eV (31%) too low and the 3 recombinations 0.28 eV (22%) too high. In rev-vdW-DF2, 29 differences between them of over 0.2 eV (0.87 on average) were 58% off, and 86% had the right sign. So rev-vdW-DF2 missed our pass mark (0.2 eV and 25%, with differences under 50% off and 85% right in sign). RPBE met it. Trends between faces are barely tested. No measured case had a halogen, a precursor or a large ligand, or was on Mo or a silicide.", "A random 162 steps were searched again on PET-MAD alone, about three times as hard and from another seed. In rev-vdW-DF2 its top was over 0.1 eV lower (about 14% of a typical barrier) in 24, and that much higher in 11. Only 10 of the lower ones were converged saddles that lead to the products, and those were at most 0.5 eV lower.", "As a test of the program alone, VASP made r²SCAN+rVV10 single points on the same structures for 1099 steps of smaller fragments without spin. Its barriers differed from our DFT code's by a mean 0.004 eV (0.6% of their mean size), and by at most 0.03."], "outcome": "The top is a saddle that was converged on DFT's forces, with a negative curvature along its mode. DFT relaxations from its two sides gave the structures before and after it. Those could stop at 0.05 eV/Å, so either may be a shelf and no true minimum.", "top_above_the_reactants_eV": {"rev-vdW-DF2": 0.8, "r²SCAN+rVV10": 0.87, "optB88-vdW": 0.74, "RPBE": 0.57, "range": "0.30 eV, 40% of their mean size (0.13 eV without RPBE)"}, "reaction_energy_eV": {"rev-vdW-DF2": 0.18, "r²SCAN+rVV10": 0.17, "optB88-vdW": 0.14, "RPBE": 0.06, "range": "0.12 eV, 87% of their mean size (0.04 eV without RPBE)", "signs": "agree"}, "rates": {"about": "By transition-state theory, at kT/h over the highest in free energy of the top and the two sides, with no tunnelling, diffusion or count of equivalent paths. Where two fragments meet, a constant is per site, and is to be multiplied by both coverages. The adsorbate's atoms vibrate harmonically on a rigid slab, with imaginary modes and those under 50 cm⁻¹ raised to that, which understates the entropy of what is loosely bound.", "°C": [200, 300, 400], "forward": {"rev-vdW-DF2_zero_point_change_to_the_top_eV": -0.08, "rev-vdW-DF2_prefactor_over_the_top_at_300_°C_per_s": "4.7e+13", "log10_rate_constant_per_s": {"rev-vdW-DF2": [5.9, 7.4, 8.4], "r²SCAN+rVV10": [5.2, 6.8, 7.9], "optB88-vdW": [6.6, 7.9, 8.8], "RPBE": [8.4, 9.4, 10.1], "range": [3.2, 2.6, 2.2], "range_without_RPBE": [1.4, 1.1, 0.9]}}, "backward": {"rev-vdW-DF2_zero_point_change_to_the_top_eV": -0.03, "rev-vdW-DF2_prefactor_over_the_top_at_300_°C_per_s": "2.0e+13", "log10_rate_constant_per_s": {"rev-vdW-DF2": [7.0, 8.1, 8.9], "r²SCAN+rVV10": [6.1, 7.4, 8.3], "optB88-vdW": [7.2, 8.3, 9.1], "RPBE": [8.1, 9.1, 9.7], "range": [2.0, 1.7, 1.4], "range_without_RPBE": [1.1, 0.9, 0.8]}}}, "in_rev-vdW-DF2": {"apart": {"CH3C(CH2)(CH3)N*": "C to 1 Si; N to 1 Mo and 2 Si", "CH3C(CH2)CH3*": "C to 1 Si (×2)", "N*": "N to 1 Mo and 2 Si"}, "along_the_path": {"before": {"eV_against_the_top_on_the_structures_mesh": -0.74, "parting_C4–N13_Å": 1.55, "bonded": "C to 1 Si; N to 1 Mo and 2 Si"}, "top": {"eV_against_the_top_on_the_structures_mesh": 0.0, "parting_C4–N13_Å": 2.62, "bonded": "C to 1 Si; N to 1 Mo and 2 Si"}, "after": {"eV_against_the_top_on_the_structures_mesh": -0.11, "parting_C4–N13_Å": 3.69, "bonded": "N to 1 Mo and 2 Si"}}, "at_the_top": {"bonds_to_the_slab_Å": {"C1–Si(s)": [2.06], "N13–Si(s)": [1.75, 1.78], "N13–Mo(s)": [2.19]}, "own_bonds_Å": {"C1–C4": 1.43, "C4–C5": 1.49, "C4–C9": 1.49}, "bader_charge_e": -2.04, "bader_charges_e": {"C1": -0.44, "C4": 0.05, "C5": 0.03, "C9": 0.03, "N13": -1.91}, "work_function_eV": {"clean": 4.58, "with_it": 3.77}, "d_band_centre_of_the_bonded_atoms_when_clean_eV": -0.28, "largest_move_of_a_slab_atom_Å": 0.35, "wavenumbers_cm-1": "44i 58 89 140 173 208 219 224 381 396 404 485 534 683 749 792 886 907 969 996 1032 1044 1287 1297 1334 1349 1402 1405 1422 1436 1448 2887 2891 2927 2948 2968 3025 3030 3033", "structure_Å": "C1 0.00 0.00 2.11; H2 -0.94 0.53 2.34; H3 -0.05 -1.07 2.35; C4 1.17 0.65 2.58; C5 2.37 -0.15 2.96; H6 2.51 -1.01 2.29; H7 2.23 -0.55 3.98; H8 3.29 0.46 2.96; C9 1.06 2.07 3.02; H10 0.49 2.66 2.28; H11 2.04 2.54 3.20; H12 0.48 2.11 3.96; N13 2.46 1.59 0.51; Si(s) -0.21 -0.18 0.07; Mo(s) 1.08 1.59 -1.20; Si(s) 3.62 0.66 -0.43; Si(s) 2.62 3.31 0.10"}}, "doubts": ["Some of these results are doubtful; see the notes after them."], "notes_on_the_results": {"doubts": ["CH3C(CH2)(CH3)N* moves an atom of the slab by 0.76 Å, so it doesn't simply lie on the face as that was cut.", "N* moves distant atoms of the slab by up to 0.46 Å, so its energy may include a change of the face itself."]}, "run_times": ["a search for a fragment's poses with the learned potential PET-MAD (97 atoms): 769 s on 16 vCPUs (AMD EPYC).", "a search for a step's saddles with the learned potential PET-MAD (97 atoms): 1,335 s on 16 vCPUs (AMD EPYC).", "rev-vdW-DF2 search for a saddle and its ends in our DFT code, with the learned potential PET-MAD choosing the steps, 2 runs (97 atoms): 358 to 536 s each on 16 vCPUs (AMD EPYC).", "rev-vdW-DF2 relaxation of a slab in our DFT code (84 atoms): 23 s on 16 vCPUs (AMD EPYC).", "rev-vdW-DF2 single point on a slab in our DFT code, with a search for lower electronic states, 3 runs (84 to 97 atoms): 16 to 279 s each on 16 vCPUs (AMD EPYC).", "r²SCAN+rVV10 single point on a slab in our DFT code, with a search for lower electronic states, 2 runs (84 to 97 atoms): 92 to 106 s each on 16 vCPUs (AMD EPYC).", "optB88-vdW single point on a slab in our DFT code, with a search for lower electronic states, 2 runs (84 to 97 atoms): 29 to 49 s each on 16 vCPUs (AMD EPYC).", "RPBE single point on a slab in our DFT code, with a search for lower electronic states, 2 runs (84 to 97 atoms): 41 to 42 s each on 16 vCPUs (AMD EPYC).", "searches for saddles and their ends with a learned potential, and not DFT (97 atoms): 30 s on one shared H100.", "rev-vdW-DF2 force constants of an adsorbate by finite differences in our DFT code, 3 runs (97 atoms): 250 to 337 s each on 16 vCPUs (AMD EPYC)."]}